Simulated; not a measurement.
{"formula": "Rb2MgCdF6", "space_group": "Fm-3m", "property": "refractive index and optical absorption", "method": {"name": "r²SCAN by independent particles, moved to HSE06's gap, without excitons, local fields, phonons or spin–orbit coupling", "program": "dft", "known_error": "In our tests on 54 crystals with direct gaps over 1.2 eV, it missed the refractive index measured below the gap by 3% on average, while Abbe numbers were about a quarter too high, and absorption near the edge was often only half the measured."}, "notes": ["The onsets rest on HSE06's gap, which is too narrow in such halides, and leave out excitons, which lower a real edge and so take back part of that error. In our tests on five, that gap lay from 1.5 eV under the measured edge of absorption to 0.3 above it.", "The remaining notes are on the crystal's structure and ground state.", "The gap of a halide in r²SCAN is typically 25 to 35% too narrow, by our tests."], "values": {"refractive_index_at_long_wavelengths": 1.48, "electronic_permittivity": 2.18, "refractive_index_at_589_nm": 1.49, "abbe_number": 97, "onset_of_direct_absorption_at_1_per_μm_eV": 7.81, "onset_above_band_gap_eV": 0.43, "onset_of_direct_absorption_at_10_per_μm_eV": 8.2, "direct_absorption_at_589_nm_per_μm": 0, "efficiency_of_an_ideal_solar_cell_0.5_μm_thick_by_direct_absorption_percent": 0.0}, "structure": {"cell": {"a": 8.447}, "sites": [["Rb", "8c", 0.25, 0.25, 0.25], ["Mg", "4a", 0, 0, 0], ["Cd", "4b", 0.5, 0.5, 0.5], ["F", "24e", 0.2364, 0, 0]], "relaxed_in": "r²SCAN", "starting_structure": "a calculated one from the Alexandria database"}, "ground_state": {"method": "r²SCAN", "program": "dft", "energy_above_hull_meV_per_atom": 0, "magnetic_order": "none"}, "notes_on_the_results": {"notes": ["Every transition is moved up by 1.34 eV, which makes the least direct gap 7.38 eV, as in HSE06. That is also its band gap.", "The transition across r²SCAN's least direct gap, at Γ, is forbidden or nearly so: its Kane energy 2|p|²/m is under 0.01 eV. The first transition at that point whose mean Kane energy is 1 eV or more lies 0.48 eV higher.", "Direct absorption that is under 1 per μm, but can still matter in a thick piece, begins at the least direct gap of 7.38 eV.", "Up to 14 eV, the mean ε₂, smoothed by 0.1 eV, has peaks of 0.92 at 9.2 eV, 1.7 at 11.2 eV and 1.7 at 12.7 eV."]}, "run_times": {"this_property": ["HSE06 single point with band energies (10 atoms, 4×4×4 k-mesh, bands at 1 k-point): 7 s on 16 vCPUs (AMD EPYC).", "r²SCAN single point with independent-particle optics (10 atoms, 5×5×5 k-mesh, 80 bands, k·p interpolation between the k-points): 17 s on 4 vCPUs (AMD EPYC).", "r²SCAN single point with independent-particle optics (10 atoms, 5×5×5 k-mesh, 1 k-point for the optics, 22 empty bands): 6 s on 4 vCPUs (AMD EPYC).", "Together these used 3.4 vCPU-minutes."]}}